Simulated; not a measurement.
{"formula": "FrAuS2", "space_group": "Cmcm", "property": "Mössbauer parameters", "of": {"nucleus": "197Au"}, "method": {"name": "r²SCAN+rVV10", "program": "dft", "known_error": "Those of linear gold(I) were 11 to 38% too small, and those of square-planar gold(III) up to 1.9 mm/s off, most of all where the measured one is near zero."}, "notes": ["Spin–orbit coupling is left out, which can move the gradients at and beside Au. In our tests it moved some heavy elements' by next to nothing, and Bi's in Bi₂Se₃ by over half.", "The line was fitted to shifts from −1.47 to +2.45 mm/s, so one outside that range may be further off.", "The remaining notes are on the crystal's structure and ground state.", "Nearly all the compounds of Fr from which the hull is built are copies of like elements' compounds, so a missing competing phase is likelier than usual.", "The gap in r²SCAN+rVV10 is typically 20 to 30% too narrow, by our tests."], "structure": {"cell": {"a": 6.309, "b": 13.796, "c": 7.014}, "sites": [["Fr", "4c", 0, 0.1636, 0.25], ["Au", "4c", 0, 0.4983, 0.25], ["S", "8f", 0, 0.3861, 0.5024]], "relaxed_in": "r²SCAN+rVV10", "starting_structure": "a guess, made by putting other elements into another crystal's structure, with its cell estimated from like compounds, by learned potentials and a fit to DFT's volumes"}, "values": {"sites": {"Au": {"isomer_shift_mm_per_s": null, "quadrupole_splitting_mm_per_s": 2.54, "Vzz_1e21_V_per_m2": 23.0, "asymmetry": 0.51, "Vzz_axis": "along a"}}}, "ground_state": {"method": "r²SCAN+rVV10", "program": "dft", "energy_above_hull_meV_per_atom": 39, "magnetic_order": "none"}, "notes_on_the_results": {"notes": ["The parameters are for atoms at rest. Velocities are for the γ ray of 77.3 keV. The splitting has the sign of eQVzz, for the ground level's tabulated quadrupole moment Q of +547 mb (Stone, IAEA, INDC(NDS)-0833, 2021).", "At Au the isomer shift comes out as +2.67 mm/s.", "By Löwdin's projections in the DFT code, Au's d orbitals hold 9.36 electrons, and dxy + dx²−y² − (dxz + dyz)/2 − dz² is −0.47, with z along the axis of Vzz. These counts move charge from anions to cations, so they compare only between sites with like neighbours, and to about 0.03 electron. A positive imbalance makes Vzz more positive, but uneven p orbitals, which aren't counted, often outweigh it.", "The isomer shift is against a source in Pt, from the density at the nucleus by a straight line that is fitted to the measured shifts of 12 sites. It misses those by nearly a fifth of their range, so the shift isn't given as a value."]}, "run_times": {"this_property": ["r²SCAN+rVV10 single point with electric field gradients (8 atoms, 144 k-points): 31 s on 4 vCPUs (Intel Xeon).", "r²SCAN+rVV10 single point (8 atoms, 144 k-points): 64 s on 4 vCPUs (Intel Xeon).", "Together these used 6.3 vCPU-minutes."]}}